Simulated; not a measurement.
{"formula": "Ir2O5", "space_group": "C2/c", "property": "magnetic moments under pressure", "method": {"name": "r²SCAN, from cells of slightly less and more volume with the shape and atoms relaxed, at 0 K", "program": "dft", "known_error": "In our tests of r²SCAN on three strongly magnetic metals, the net moment's fall with pressure was within 12% of the measured one in two of them, but three times too small in YFe₂, and in 29 crystals whose d ln m/d ln V was 1 or more, another meta-GGA found no magnetic order in half, and typically differed by a factor of two in the rest."}, "notes": ["The values leave out spin–orbit coupling.", "The remaining notes are on the crystal's structure and ground state.", "Without a U, r²SCAN can turn an insulating oxide or halide with moments into a metal.", "r²SCAN can give a metal moments that are too large, or that the real one lacks, and can choose the wrong order."], "structure": {"cell": {"a": 12.176, "b": 4.695, "c": 5.263, "beta": 99.89}, "sites": [["Ir", "8f", 0.141, 0.2386, 0.2908], ["O", "4e", 0, 0.4294, 0.25], ["O", "8f", 0.0911, 0.0699, 0.9652], ["O", "8f", 0.2022, 0.4234, 0.6272]], "relaxed_in": "r²SCAN", "starting_structure": "a calculated one from the Alexandria database"}, "values": {"log_moment_slope_with_log_volume": 3.03, "hydrostatic_bulk_modulus_GPa": 189}, "ground_state": {"method": "r²SCAN", "program": "dft", "energy_above_hull_meV_per_atom": 64, "magnetic_order": "antiferromagnetic"}, "notes_on_the_results": {"notes": ["With 2% less and more volume (steps of 0.02 in ln V), and the shape and atoms relaxed, in the same magnetic order, the pressure changes by +3.96 and −3.60 GPa, which is a bulk modulus of 189 GPa. Each 1% of volume changes a by 0.30%, b by 0.31% and c by 0.42%, and the angles too.", "The integral of the spin density's size, which is 0.15 μB per atom, changes by −6.22% when squeezed and by +5.90% when stretched, so d ln m/d ln V is 3.03."]}, "run_times": {"this_property": ["r²SCAN relaxation in a fixed cell, 7 runs (14 atoms, 672 k-points, spin-polarised): from 61 s (2 steps) to 2.5 min (5 steps) on 16 vCPUs (AMD EPYC), summing to 14 min."]}}